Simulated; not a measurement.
{"material": "Hf(0001) on NiGe(210) (MnP structure)", "family": "metal films on ceramics with which they would react", "design": {"metal": "Hf(0001)", "substrate": "NiGe(210)"}, "interface": "Hf(0001) on NiGe(210) (MnP structure)", "metal_structure": "hcp", "model": "A clean film on a clean face, at 0 K. It is strained to a common cell with at least six of its atoms to a layer, and never to a smaller one or a multiple of that, even where the two lattices match, so it usually meets the face at many different sites. The work of adhesion is the work to part them, or twice the metal's surface energy if that is less. The contact angle follows from it by the Young–Dupré equation.", "method": "r²SCAN+rVV10 with PAW at 450 eV, in the DFT code. The learned potential PET-MAD searched for the face's reconstruction and the film's placing, and DFT relaxed the lowest that it found, with the ceramic's lower half held and the film's outer layers rigid. There is no dipole correction. Each material's crystal and surface energy, and an insulator's band edges, were calculated once beforehand, and aren't among this design's timed runs.", "check_against_measurements": {"summary": "This method failed its check. On 45 pairs that would react, changes in the work of adhesion were 1.3 J/m² from those of liquid drops, mostly read at second hand, where 0.45 was allowed and predicting none gives 0.94. Under half of the large changes had the right sign. The drops' works were divided by 0.78, for temperature. A real drop lies on the products of its reaction, while this film lies on the unreacted crystal. The angle was not scored, and the height and any barrier are unchecked.", "properties": {}}, "work_of_adhesion_J_per_m2": 3.54, "work_to_part_J_per_m2": 3.54, "work_to_part_before_sides_relax_J_per_m2": 4.42, "work_to_part_by_PET_MAD_J_per_m2": 3.1, "given_back_as_sides_relax_J_per_m2": {"film": 0.25, "ceramic": 0.63}, "contact_angle_degrees": 51, "metal_surface_energy_J_per_m2": 2.17, "ceramic_surface_energy_mean_of_both_faces_J_per_m2": 1.72, "first_layer_above_highest_ceramic_atom_angstrom": 1.82, "first_layer_to_nearest_ceramic_atom": {"Hf–Ge": {"least_angstrom": 2.59, "mean_angstrom": 2.77, "film_atoms": 11, "film_atoms_near_the_least": 9, "near_means_within_angstrom": 0.35}, "Hf–Ni": {"least_angstrom": 2.52, "mean_angstrom": 2.76, "film_atoms": 11, "film_atoms_near_the_least": 7, "near_means_within_angstrom": 0.35}}, "in_the_top_angstrom_of_a_cell_of_the_bare_face": "2 Ge and 2 Ni", "area_angstrom2": 100.3, "film_principal_strains": [0.048, -0.01], "angle_as_laid_between_film_shortest_in_plane_bond_and_face_shortest_repeat_degrees": 14.0, "k_mesh": [3, 2, 1], "crystals": ["NiGe is indexed in Pnma, with a = 5.301 Å, b = 3.433 Å, c = 5.782 Å, as DFT relaxed it. It started from the Crystallography Open Database's entry 9008935, which PET-MAD relaxed first."], "structure_relaxed_by_PET_MAD": {"cell_angstrom": [[-8.674, 0.0, 0.0], [0.0, -11.564, 0.0], [0.0, 0.0, 28.025]], "elements": ["Ge", "Ge", "Ge", "Ge", "Ni", "Ni", "Ni", "Ni", "Ni", "Ni", "Ni", "Ni", "Ge", "Ge", "Ge", "Ge", "Ge", "Ge", "Ge", "Ge", "Ni", "Ni", "Ni", "Ni", "Ni", "Ni", "Ni", "Ni", "Ge", "Ge", "Ge", "Ge", "Ge", "Ge", "Ge", "Ge", "Ni", "Ni", "Ni", "Ni", "Ni", "Ni", "Ni", "Ni", "Ge", "Ge", "Ge", "Ge", "Ge", "Ge", "Ge", "Ge", "Ni", "Ni", "Ni", "Ni", "Ni", "Ni", "Ni", "Ni", "Ge", "Ge", "Ge", "Ge", "Hf", "Hf", "Hf", "Hf", "Hf", "Hf", "Hf", "Hf", "Hf", "Hf", "Hf", "Hf", "Hf", "Hf", "Hf", "Hf", "Hf", "Hf", "Hf", "Hf", "Hf", "Hf", "Hf", "Hf", "Hf", "Hf", "Hf", "Hf", "Hf", "Hf", "Hf", "Hf", "Hf", "Hf", "Hf", "Hf", "Hf", "Hf", "Hf", "Hf", "Hf", "Hf", "Hf", "Hf"], "positions_angstrom": [[-2.735, -3.651, 5.501], [-2.735, -9.433, 5.501], [-7.071, -5.02, 5.5], [-7.071, -10.802, 5.5], [-4.778, -4.73, 5.89], [-4.778, -10.512, 5.89], [-0.441, -3.944, 5.889], [-0.441, -9.725, 5.889], [-6.066, -0.947, 6.836], [-6.066, -6.729, 6.836], [-1.729, -1.944, 6.836], [-1.729, -7.726, 6.836], [-8.047, -2.131, 6.747], [-8.047, -7.913, 6.747], [-3.71, -0.76, 6.747], [-3.71, -6.542, 6.747], [-5.585, -3.284, 7.448], [-5.585, -9.066, 7.448], [-1.247, -5.39, 7.448], [-1.247, -11.172, 7.448], [-7.528, -4.659, 7.849], [-7.528, -10.441, 7.849], [-3.192, -4.014, 7.849], [-3.192, -9.796, 7.849], [-0.14, -1.108, 8.862], [-0.14, -6.89, 8.862], [-4.478, -1.783, 8.862], [-4.478, -7.564, 8.862], [-2.131, -2.394, 9.092], [-2.131, -8.176, 9.092], [-6.468, -0.497, 9.092], [-6.468, -6.279, 9.092], [-8.255, -3.395, 9.676], [-8.248, -9.088, 9.55], [-3.893, -5.307, 9.622], [-3.909, -11.041, 9.664], [-1.55, -4.652, 9.896], [-1.559, -10.452, 9.753], [-5.904, -4.062, 9.766], [-5.918, -9.805, 9.884], [-2.893, -1.15, 10.867], [-2.751, -6.816, 10.876], [-7.169, -1.794, 10.914], [-7.206, -7.486, 10.918], [-4.79, -2.522, 10.967], [-4.782, -8.248, 11.257], [-0.606, -0.558, 11.158], [-0.456, -6.092, 11.409], [-2.295, -3.682, 12.064], [-2.105, -9.918, 12.738], [-6.513, -5.059, 11.93], [-6.578, -11.091, 12.135], [-4.139, -4.901, 12.89], [-4.27, -10.522, 12.029], [-8.589, -3.902, 12.42], [-8.672, -9.922, 11.679], [-5.725, -2.86, 12.964], [-5.745, -6.886, 13.089], [-1.632, -1.644, 13.046], [-0.888, -7.791, 12.971], [-7.822, -1.741, 13.167], [-7.337, -8.578, 12.956], [-3.99, -1.105, 12.948], [-3.238, -7.148, 13.11], [-9.312, -13.772, 15.298], [-5.953, -12.528, 15.006], [-11.507, -11.468, 15.052], [-10.02, -16.831, 14.49], [-6.89, -15.801, 14.795], [-12.434, -14.709, 14.882], [-10.731, -19.996, 15.21], [-7.664, -18.908, 15.226], [-13.166, -17.798, 15.258], [-8.485, -22.2, 14.487], [-5.15, -20.886, 14.576], [-10.718, -15.068, 17.479], [-7.302, -13.844, 17.492], [-12.824, -12.839, 17.466], [-11.196, -18.053, 17.49], [-8.232, -16.88, 17.347], [-5.102, -15.906, 17.471], [-12.226, -21.242, 17.445], [-8.938, -20.223, 17.582], [-5.808, -19.164, 17.54], [-9.7, -11.658, 17.424], [-6.594, -22.185, 17.269], [-9.265, -13.591, 20.011], [-6.111, -12.54, 20.011], [-11.631, -11.488, 20.011], [-10.054, -16.745, 20.011], [-6.9, -15.694, 20.011], [-12.42, -14.642, 20.011], [-10.842, -19.899, 20.011], [-7.688, -18.847, 20.011], [-13.208, -17.796, 20.011], [-8.477, -22.001, 20.011], [-5.322, -20.95, 20.011], [-10.58, -14.993, 22.525], [-7.425, -13.941, 22.525], [-12.945, -12.89, 22.525], [-11.368, -18.146, 22.525], [-8.214, -17.095, 22.525], [-5.059, -16.044, 22.525], [-12.157, -21.3, 22.525], [-9.002, -20.249, 22.525], [-5.848, -19.198, 22.525], [-9.791, -11.839, 22.525], [-6.637, -22.352, 22.525]]}, "structure_relaxed_by_DFT": {"cell_angstrom": [[-8.674, 0.0, 0.0], [0.0, -11.564, 0.0], [0.0, 0.0, 28.025]], "elements": ["Ge", "Ge", "Ge", "Ge", "Ni", "Ni", "Ni", "Ni", "Ni", "Ni", "Ni", "Ni", "Ge", "Ge", "Ge", "Ge", "Ge", "Ge", "Ge", "Ge", "Ni", "Ni", "Ni", "Ni", "Ni", "Ni", "Ni", "Ni", "Ge", "Ge", "Ge", "Ge", "Ge", "Ge", "Ge", "Ge", "Ni", "Ni", "Ni", "Ni", "Ni", "Ni", "Ni", "Ni", "Ge", "Ge", "Ge", "Ge", "Ge", "Ge", "Ge", "Ge", "Ni", "Ni", "Ni", "Ni", "Ni", "Ni", "Ni", "Ni", "Ge", "Ge", "Ge", "Ge", "Hf", "Hf", "Hf", "Hf", "Hf", "Hf", "Hf", "Hf", "Hf", "Hf", "Hf", "Hf", "Hf", "Hf", "Hf", "Hf", "Hf", "Hf", "Hf", "Hf", "Hf", "Hf", "Hf", "Hf", "Hf", "Hf", "Hf", "Hf", "Hf", "Hf", "Hf", "Hf", "Hf", "Hf", "Hf", "Hf", "Hf", "Hf", "Hf", "Hf", "Hf", "Hf", "Hf", "Hf"], "positions_angstrom": [[-2.735, -3.651, 5.501], [-2.735, -9.433, 5.501], [-7.071, -5.02, 5.5], [-7.071, -10.802, 5.5], [-4.778, -4.73, 5.89], [-4.778, -10.512, 5.89], [-0.441, -3.944, 5.889], [-0.441, -9.725, 5.889], [-6.066, -0.947, 6.836], [-6.066, -6.729, 6.836], [-1.729, -1.944, 6.836], [-1.729, -7.726, 6.836], [-8.047, -2.131, 6.747], [-8.047, -7.913, 6.747], [-3.71, -0.76, 6.747], [-3.71, -6.542, 6.747], [-5.585, -3.284, 7.448], [-5.585, -9.066, 7.448], [-1.247, -5.39, 7.448], [-1.247, -11.172, 7.448], [-7.528, -4.659, 7.849], [-7.528, -10.441, 7.849], [-3.192, -4.014, 7.849], [-3.192, -9.796, 7.849], [-0.14, -1.108, 8.862], [-0.14, -6.89, 8.862], [-4.478, -1.783, 8.862], [-4.478, -7.564, 8.862], [-2.131, -2.394, 9.092], [-2.131, -8.176, 9.092], [-6.468, -0.497, 9.092], [-6.468, -6.279, 9.092], [-8.279, -3.382, 9.642], [-8.283, -9.083, 9.505], [-3.916, -5.302, 9.62], [-3.963, -11.053, 9.62], [-1.548, -4.649, 9.909], [-1.608, -10.443, 9.773], [-5.937, -4.034, 9.79], [-5.965, -9.807, 9.91], [-2.899, -1.112, 10.838], [-2.71, -6.799, 10.818], [-7.162, -1.807, 10.879], [-7.231, -7.5, 10.885], [-4.612, -2.696, 10.996], [-4.737, -8.269, 11.212], [-0.575, -0.511, 11.107], [-0.436, -6.074, 11.403], [-2.18, -3.526, 12.133], [-2.134, -9.926, 12.616], [-6.531, -5.149, 11.962], [-6.613, -11.058, 12.131], [-4.13, -4.784, 12.614], [-4.301, -10.509, 11.987], [-8.535, -3.933, 12.412], [-8.665, -9.88, 11.642], [-5.844, -2.854, 12.88], [-5.659, -6.972, 12.995], [-1.711, -1.352, 13.01], [-0.947, -7.804, 12.892], [-7.899, -1.722, 13.08], [-7.375, -8.544, 12.93], [-4.135, -1.068, 12.882], [-3.199, -6.952, 13.018], [-9.4, -13.683, 15.196], [-6.056, -12.478, 14.933], [-11.598, -11.417, 14.98], [-10.077, -16.772, 14.639], [-6.945, -15.713, 14.803], [-12.508, -14.647, 14.813], [-10.801, -19.937, 15.089], [-7.724, -18.788, 15.127], [-13.236, -17.744, 15.145], [-8.573, -22.156, 14.451], [-5.33, -20.844, 14.721], [-10.754, -15.012, 17.357], [-7.367, -13.814, 17.381], [-12.896, -12.798, 17.366], [-11.237, -17.993, 17.372], [-8.28, -16.835, 17.306], [-5.142, -15.866, 17.368], [-12.282, -21.187, 17.351], [-8.985, -20.212, 17.412], [-5.861, -19.126, 17.419], [-9.734, -11.605, 17.338], [-6.646, -22.16, 17.228], [-9.3, -13.566, 19.899], [-6.146, -12.515, 19.899], [-11.666, -11.464, 19.899], [-10.089, -16.72, 19.899], [-6.935, -15.669, 19.899], [-12.455, -14.618, 19.899], [-10.878, -19.874, 19.899], [-7.723, -18.823, 19.899], [-13.243, -17.772, 19.899], [-8.512, -21.977, 19.899], [-5.357, -20.925, 19.899], [-10.615, -14.968, 22.413], [-7.46, -13.917, 22.413], [-12.98, -12.866, 22.413], [-11.403, -18.122, 22.413], [-8.249, -17.071, 22.413], [-5.094, -16.02, 22.413], [-12.192, -21.276, 22.413], [-9.037, -20.224, 22.413], [-5.883, -19.173, 22.413], [-9.826, -11.814, 22.413], [-6.672, -22.327, 22.413]]}, "notes_on_the_results": {"warnings": ["Relaxed from where they part, the two sides would give 3.68 J/m². The work to part is less, since a side lies lower when it's relaxed as it was first made.", "The ceramic itself would cleave for less than the work of adhesion, at 3.45 J/m².", "By PET-MAD's energies of known phases, these two would react, by 0.52 eV an atom. This is their contact before any new phase has grown."]}, "run_times": ["search of a film's placings with PET-MAD (108 atoms): 99 s on 16 vCPUs (AMD EPYC).", "r²SCAN+rVV10 relaxation of a slab, 6 runs (44 to 108 atoms): 69 to 1,516 s each on 16 vCPUs (AMD EPYC, Intel Xeon)."]}